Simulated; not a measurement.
{"formula": "Ca2GaSbO6", "space_group": "P2_1/c", "property": "Bader charges", "method": {"name": "r²SCAN, with Bader's analysis of the density", "program": "our DFT code", "known_error": "In our tests on over 100 crystals, our DFT code's and VASP's mean charges of an element differed by 0.01 e in the median, and by about 0.3 e at most, in perchlorates, where our DFT code's match a calculation with all the electrons."}, "notes": ["A Bader charge is not an oxidation state: in a salt it's usually smaller, and in an alloy it also counts how the atoms share the space.", "Our own script averages the atoms' charges, and gives any maximum of the density on a bond between two like atoms of a non-metal or metalloid to those atoms.", "The values leave out spin–orbit coupling.", "The remaining notes are on the crystal's structure and ground state.", "The gap in r²SCAN is typically 20 to 30% too narrow, by our tests."], "structure": {"cell": {"a": 5.403, "b": 5.51, "c": 9.382, "beta": 124.98}, "sites": [["Ca", "4e", 0.2378, 0.0476, 0.7492], ["Ga", "2a", 0, 0, 0], ["Sb", "2d", 0.5, 0, 0.5], ["O", "4e", 0.1601, 0.2058, 0.4551], ["O", "4e", 0.2505, 0.7072, 0.454], ["O", "4e", 0.3372, 0.0256, 0.25]], "relaxed_in": "r²SCAN", "starting_structure": "a calculated one from the Alexandria database"}, "values": {"mean_charges_e": {"Ca": 1.61, "Ga": 2.04, "Sb": 3.05, "O": -1.38}, "mean_basin_volumes_Å3": {"Ca": 11.2, "Ga": 6.9, "Sb": 8.7, "O": 12.7}}, "ground_state": {"method": "r²SCAN", "program": "our DFT code", "energy_above_hull_meV_per_atom": 0, "magnetic_order": "none"}, "run_times": {"this_property": ["Our DFT code, r²SCAN single point with Bader charges (20 atoms, 200 k-points): 24 s on 16 vCPUs (Intel Xeon)."]}}